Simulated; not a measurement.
{"formula": "Mg3CuGa2", "space_group": "Ibam", "property": "Bader charges", "method": {"name": "r²SCAN, with Bader's analysis of the density", "program": "our DFT code", "known_error": "In our tests on over 100 crystals, our DFT code's and VASP's mean charges of an element differed by 0.01 e in the median, and by about 0.3 e at most, in perchlorates, where our DFT code's match a calculation with all the electrons."}, "notes": ["Sites are numbered by element in the order of the structure's list, and are given only where an element's atoms differ by 0.05 e or more.", "A Bader charge is not an oxidation state: in a salt it's usually smaller, and in an alloy it also counts how the atoms share the space.", "Our own script averages the atoms' charges, and gives any maximum of the density on a bond between two like atoms of a non-metal or metalloid to those atoms.", "Electrons between the atoms, as in an electride, count as an atom's unless the density has a maximum there."], "values": {"mean_charges_e": {"Mg": 1.49, "Cu": -0.52, "Ga": -1.97}, "charges_of_unlike_sites_e": {"Mg1": 1.45, "Mg2": 1.51}, "mean_basin_volumes_Å3": {"Mg": 7.2, "Cu": 17.9, "Ga": 34.7}}, "structure": {"cell": {"a": 5.443, "b": 14.426, "c": 5.554}, "sites": [["Mg", "4a", 0, 0, 0.25], ["Mg", "8j", 0.2167, 0.182, 0], ["Cu", "4b", 0.5, 0, 0.25], ["Ga", "8j", 0.208, 0.3744, 0]], "relaxed_in": "r²SCAN", "starting_structure": "a calculated one from the Alexandria database"}, "ground_state": {"method": "r²SCAN", "program": "our DFT code", "energy_above_hull_meV_per_atom": 102, "magnetic_order": "none"}, "run_times": {"this_property": ["Our DFT code, r²SCAN single point with Bader charges (12 atoms, 400 k-points): 85 s on 4 vCPUs (Intel Xeon)."]}}